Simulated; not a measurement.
{"formula": "Sr6SeS5", "space_group": "C2/m", "property": "phonon spectrum", "method": {"name": "harmonic phonons by finite displacements in r²SCAN+rVV10", "program": "The DFT code for the forces and phonopy 4.13 for the interpolation, with our own scripts for the force constants and sums", "known_error": "In our tests of r²SCAN on insulators without moments, the highest optical frequency at Γ, without any longitudinal shift, was typically 1.3% from the measured one (91 crystals) and the entropy at 298 K 1.2% (62), with nine in ten within about 6 and 4%, but one soft polar mode was 30% too low."}, "notes": ["The force constants are from frozen waves at 6 distinct wavevectors, on a superlattice that is at least 14 Å across.", "The LO–TO splitting is from Born charges and ε∞ found by perturbation theory with r²SCAN.", "The optical frequencies at Γ are without the shift of the longitudinal modes.", "The sums over the modes are given whether or not the crystal survives to each temperature, and leave out anharmonicity and thermal expansion.", "An instability between the calculated wavevectors could be missed, as could a weak one to a uniform strain.", "The Debye temperature is that of a Debye spectrum with the same mean frequency, and can lie far from the usual one, which rests on the sound waves.", "The dispersion's lines are in the reciprocal axes of the conventional cell, and run from Γ up to the wave that doubles the primitive cell. A point with * is interpolated, which is least sure for the lowest branches, and can make a real mode imaginary. At ζ = 0 the longitudinal modes have their shift for that direction.", "Wavevectors q are in the reciprocal axes of the conventional cell. After ≡ comes the shortest equivalent one.", "The remaining notes are on the crystal's structure and ground state.", "The gap in r²SCAN+rVV10 is typically 20 to 30% too narrow, by our tests."], "values": {"has_imaginary_modes": false, "highest_frequency_cm-1": 284, "optical_frequencies_at_gamma_cm-1": [100, 103, 104, 104, 107, 109, 110, 113, 115, 118, 134, 145, 146, 147, 150, 152, 159, 180, 184, 188, 189, 191, 193, 196, 197, 208, 208, 209, 217, 221, 227, 228, 244], "highest_longitudinal_frequency_at_gamma_cm-1": 284, "frequencies_at_zone_boundary_cm-1": {"q = (1, 0, 0) ≡ (0, 1, 0)": [64, 67, 82, 83, 84, 85, 104, 104, 107, 108, 113, 115, 115, 121, 127, 140, 146, 151, 153, 163, 180, 185, 189, 191, 196, 197, 197, 199, 203, 208, 208, 224, 228, 244, 250, 269], "q = (1/2, 1/2, 0)": [67, 70, 80, 83, 90, 98, 98, 104, 106, 109, 111, 117, 119, 127, 134, 139, 144, 147, 155, 161, 164, 186, 191, 193, 193, 198, 200, 202, 202, 208, 219, 222, 230, 237, 250, 265], "q = (0, 0, 1/2)": [72, 72, 75, 75, 98, 104, 104, 108, 109, 111, 111, 114, 114, 118, 134, 145, 145, 146, 153, 159, 161, 184, 188, 190, 195, 197, 200, 205, 208, 209, 217, 222, 226, 230, 261, 276], "q = (1/2, 1/2, 1/2)": [72, 75, 79, 81, 85, 85, 91, 93, 101, 102, 107, 111, 125, 130, 138, 140, 147, 152, 155, 160, 180, 187, 191, 192, 194, 195, 196, 198, 200, 205, 213, 225, 238, 241, 247, 254], "q = (1, 0, 1/2) ≡ (0, 1, 1/2)": [77, 78, 82, 84, 89, 91, 92, 94, 97, 98, 108, 114, 132, 137, 140, 144, 145, 146, 155, 157, 166, 189, 190, 192, 194, 196, 199, 200, 200, 208, 222, 229, 234, 238, 245, 248]}, "dispersion_cm-1": {"(ζ, 0, 0)": {"ζ = 0": [0, 0, 0, 100, 103, 104, 104, 107, 109, 110, 113, 115, 118, 133, 145, 145, 147, 152, 153, 159, 180, 186, 188, 189, 193, 196, 197, 208, 208, 209, 217, 219, 227, 228, 244, 283], "ζ = 1/2*": [73, 73, 79, 80, 91, 92, 96, 105, 107, 107, 112, 113, 113, 134, 141, 141, 145, 147, 154, 158, 163, 186, 189, 190, 194, 198, 200, 201, 207, 207, 220, 221, 231, 239, 242, 269], "ζ = 1": [64, 67, 82, 83, 84, 85, 104, 104, 107, 108, 113, 115, 115, 121, 127, 140, 146, 151, 153, 163, 180, 185, 189, 191, 196, 197, 197, 199, 203, 208, 208, 224, 228, 244, 250, 269]}, "(0, ζ, 0)": {"ζ = 0": [0, 0, 0, 100, 103, 104, 104, 107, 109, 110, 113, 115, 118, 135, 145, 145, 147, 150, 152, 160, 180, 184, 189, 191, 193, 196, 196, 208, 208, 209, 214, 221, 227, 228, 244, 283], "ζ = 1/2*": [34, 46, 63, 90, 92, 102, 104, 105, 105, 109, 112, 112, 114, 124, 130, 150, 150, 152, 156, 171, 172, 185, 189, 190, 196, 197, 198, 204, 205, 206, 208, 219, 233, 236, 243, 278], "ζ = 1": [64, 67, 82, 83, 84, 85, 104, 104, 107, 108, 113, 115, 115, 121, 127, 140, 146, 151, 153, 163, 180, 185, 189, 191, 196, 197, 197, 199, 203, 208, 208, 224, 228, 244, 250, 269]}, "(0, 0, ζ)": {"ζ = 0": [0, 0, 0, 100, 103, 104, 104, 107, 109, 110, 113, 115, 118, 133, 145, 145, 147, 150, 155, 159, 180, 184, 188, 191, 193, 196, 197, 208, 208, 209, 217, 221, 227, 228, 242, 284], "ζ = 1/4*": [39, 40, 57, 96, 97, 102, 103, 103, 111, 111, 112, 113, 116, 138, 140, 145, 145, 150, 157, 157, 164, 185, 187, 192, 193, 196, 202, 205, 206, 208, 219, 222, 226, 228, 251, 281], "ζ = 1/2": [72, 72, 75, 75, 98, 104, 104, 108, 109, 111, 111, 114, 114, 118, 134, 145, 145, 146, 153, 159, 161, 184, 188, 190, 195, 197, 200, 205, 208, 209, 217, 222, 226, 230, 261, 276]}}, "density_of_states": {"bin_width_cm-1": 20, "percent_of_modes": [0, 1, 2, 5, 12, 16, 7, 12, 4, 17, 11, 7, 5, 2, 0]}, "mean_frequency_cm-1": 156, "mean_frequency_by_element_cm-1": {"Sr": 122, "Se": 132, "S": 201}, "debye_temperature_of_the_mean_frequency_K": 298, "widest_gap_cm-1": 0, "zero_point_energy_meV_per_atom": 28.9, "vibrational_free_energy_meV_per_atom": {"50 K": 28, "100 K": 25, "200 K": 5, "298 K": -26, "600 K": -164, "1000 K": -406}, "vibrational_entropy_J_per_K_mol_atoms": {"50 K": 3.3, "100 K": 11.7, "200 K": 25.4, "298 K": 34.6, "600 K": 51.6, "1000 K": 64.2}, "isochoric_heat_capacity_J_per_K_mol_atoms": {"50 K": 7.5, "100 K": 16.6, "200 K": 22.3, "298 K": 23.7, "600 K": 24.6, "1000 K": 24.8}, "isochoric_specific_heat_at_298_K_J_per_g_K": 0.371, "mean_on_site_force_constant_N_per_m": {"Sr": 85, "Se": 88, "S": 79}, "rms_displacement_along_one_axis_at_298_K_Å": {"Sr": 0.092, "Se": 0.091, "S": 0.093}, "rms_displacement_along_one_axis_at_0_K_Å": {"Sr": 0.042, "Se": 0.043, "S": 0.054}, "rms_displacement_by_axis_at_298_K_Å": {"Sr": {"a": 0.092, "b": 0.092, "c": 0.092}, "Se": {"a": 0.091, "b": 0.091, "c": 0.091}, "S": {"a": 0.093, "b": 0.093, "c": 0.093}}}, "structure": {"cell": {"a": 7.416, "b": 12.844, "c": 7.414, "beta": 109.48}, "sites": [["Sr", "4i", 0.2543, 0, 0.7466], ["Sr", "8j", 0.2464, 0.3306, 0.7477], ["Se", "2a", 0, 0, 0], ["S", "2d", 0, 0.5, 0.5], ["S", "4g", 0, 0.3333, 0], ["S", "4h", 0, 0.1659, 0.5]], "relaxed_in": "r²SCAN+rVV10", "starting_structure": "a calculated one from the Alexandria database"}, "ground_state": {"method": "r²SCAN+rVV10", "program": "dft", "energy_above_hull_meV_per_atom": 4, "magnetic_order": "none"}, "notes_on_the_results": {"notes": ["The zone's boundary is listed only where a wave doubles the cell. The softest mode there has 66% of its kinetic energy on Sr, 22% on Se and 12% on S.", "The spectrum has no gap wider than 6 cm⁻¹."]}, "run_times": {"this_property": ["r²SCAN+rVV10 single point (12 atoms, 4×4×4 k-mesh): 22 s on 4 vCPUs (AMD EPYC).", "r²SCAN+rVV10 single point, 98 runs: from 7 s (12 atoms, 4×4×4 k-mesh) to 23 s (24 atoms, 32 k-points) on 16 vCPUs, summing to 26 min.", "r²SCAN DFPT permittivity and Born charges with their ground state (12 atoms, 3×3×3 k-mesh, further k-points of its own for the field's response): 16 s on 16 vCPUs (AMD EPYC).", "phonopy, phonon spectrum and thermal properties from given force constants (12 atoms): 6 s on 4 vCPUs (Intel Xeon).", "phonopy, phonon density of states from given force constants (12 atoms): 3 s on 4 vCPUs (Intel Xeon).", "phonopy, phonon dispersion from given force constants (12 atoms): 2 s on 4 vCPUs (Intel Xeon).", "Together these used 7.0 vCPU-hours."]}}